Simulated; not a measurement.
{"formula": "Ba2GeS3F2", "space_group": "Pnma", "property": "electric field gradients and quadrupole couplings", "method": {"name": "r²SCAN", "program": "dft", "known_error": "In our tests on 74 crystals, 83 quadrupole couplings of various elements lay typically 10% from the measured ones, and within 25% four times in five, though small ones can be far off."}, "notes": ["The gradients are for atoms at rest. Vzz is the tensor's principal value of largest size. A coupling is the size of eQVzz/h, for the isotope's tabulated quadrupole moment Q (Stone, IAEA, INDC(NDS)-0833, 2021). A site's number counts its element's sites in the structure's order.", "The remaining notes are on the crystal's structure and ground state.", "The gap in r²SCAN is typically 20 to 30% too narrow, by our tests."], "caution": "Some of these results are doubtful; see the notes after them.", "structure": {"cell": {"a": 6.12, "b": 18.855, "c": 6.389}, "sites": [["Ba", "8d", 0.2467, 0.0786, 0.0035], ["Ge", "4c", 0.3378, 0.25, 0.4035], ["S", "4c", 0.2163, 0.25, 0.0664], ["S", "8d", 0.2451, 0.1458, 0.5197], ["F", "8d", 0.0011, 0.0014, 0.7472]], "relaxed_in": "r²SCAN", "starting_structure": "a guess, made by putting other elements into another crystal's structure, and relaxing or resizing it with learned potentials"}, "values": {"sites": {"Ba": {"Vzz_1e21_V_per_m2": 1.53, "asymmetry": 0.86, "isotope": "137Ba", "quadrupole_coupling_size_MHz": 8.72, "highest_NQR_line_MHz": 4.87}, "Ge": {"Vzz_1e21_V_per_m2": -10.0, "asymmetry": 0.27, "isotope": "73Ge", "quadrupole_coupling_size_MHz": 47.6, "highest_NQR_line_MHz": 7.88}, "S1": {"Vzz_1e21_V_per_m2": -16.1, "asymmetry": 0.63, "Vzz_axis": "along b", "isotope": "33S", "quadrupole_coupling_size_MHz": 27.0, "highest_NQR_line_MHz": 14.4}, "S2": {"Vzz_1e21_V_per_m2": 16.7, "asymmetry": 0.06, "Vzz_axis": "towards a neighbouring Ge", "isotope": "33S", "quadrupole_coupling_size_MHz": 28.0, "highest_NQR_line_MHz": 14.0}, "F": {"Vzz_1e21_V_per_m2": -0.44, "asymmetry": 0.33}}}, "ground_state": {"method": "r²SCAN", "program": "dft", "energy_above_hull_meV_per_atom": 0, "magnetic_order": "none"}, "notes_on_the_results": {"notes": ["By Löwdin's projections, S1's p orbital along the axis of Vzz holds 1.76 electrons, and the two across it 1.38 each on average; S2's p orbital along the axis of Vzz holds 1.26 electrons, and the two across it 1.72 each on average. These counts move charge from anions to cations, so they compare only between sites with like neighbours, and to about 0.03 electron. In our tests such counts followed large changes of a gradient, but not always those of about 10%.", "Where the asymmetry is near 1, Vzz's sign and axis say little."]}, "run_times": {"this_property": ["r²SCAN single point with electric field gradients (32 atoms, 60 k-points): 14 s on 16 vCPUs (AMD EPYC).", "r²SCAN single point (32 atoms, 60 k-points): 23 s on 16 vCPUs (Intel Xeon).", "Together these used 9.9 vCPU-minutes."]}}